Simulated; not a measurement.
{"formula": "Ag4O2N2S", "space_group": "Pna2_1", "property": "spin–orbit splittings at the band edges", "method": {"name": "r²SCAN with spin–orbit coupling", "program": "dft", "known_error": "In our tests on 11 semiconductors with no atom heavier than tellurium, r²SCAN's split-off energies were typically 5% under the measured ones (in Carrier and Wei, arXiv:cond-mat/0403409), while its gaps are usually too narrow, and its spin splittings have had only one test against measurement (Sakano et al., arXiv:1205.3005)."}, "notes": ["The bands, and so the gap, were made self-consistent with spin–orbit coupling, with no atom moved.", "Coordinates of k are in the reciprocal axes of the conventional cell.", "The remaining notes are on the crystal's structure and ground state.", "r²SCAN puts Cu's and Ag's filled d levels too high, so such a compound's gap is typically 0.6 to 1.1 eV too narrow, and can close."], "caution": "Some of these results are doubtful; see the notes after them.", "values": {"r²SCAN_gap_without_the_coupling_eV": 1.01, "r²SCAN_gap_with_the_coupling_eV": 1.01, "valence_top_at": "near k = (0.04, 0, 0)", "conduction_bottom_at": "Γ", "valence_spin_splitting_meV": 6, "valence_spin_splitting_coefficient_α_eV_Å": 0.13, "conduction_spin_splitting_meV": 0, "conduction_spin_splitting_coefficient_α_eV_Å": "under 0.05"}, "structure": {"cell": {"a": 10.325, "b": 5.86, "c": 8.95}, "sites": [["Ag", "4a", 0.0539, 0.2044, 0], ["Ag", "4a", 0.1028, 0.5928, 0.2146], ["Ag", "4a", 0.1382, 0.9277, 0.7358], ["Ag", "4a", 0.1912, 0.5251, 0.5566], ["O", "4a", 0.0828, 0.2554, 0.4511], ["O", "4a", 0.2361, 0.4965, 0.8987], ["N", "4a", 0.0391, 0.9116, 0.2974], ["N", "4a", 0.1822, 0.2481, 0.1917], ["S", "4a", 0.1443, 0.0965, 0.3393]], "relaxed_in": "r²SCAN", "starting_structure": "a measured one from the Crystallography Open Database"}, "ground_state": {"method": "r²SCAN", "program": "dft", "energy_above_hull_meV_per_atom": 397, "magnetic_order": "none"}, "notes_on_the_results": {"notes": ["r²SCAN's gap with the coupling, 1.01 eV, is well under HSE06's with spin–orbit coupling, 1.88, which can make the spin splittings many times too large.", "Without the coupling, neither edge is a threefold level that lies clear of the other bands, so no split-off energy is given.", "Spins at the valence edge: the band's two branches lie 6.3 meV apart. The edge lies 0.025 Å⁻¹ from Γ, where time reversal makes them meet, and 1.0 meV higher than the band there. Near Γ they part by 2αk, with a linear coefficient α of 0.13 eV Å along [1 0 0], 0.06 along [0 1 0], and next to nothing at right angles to both. The spins circle round the point at right angles to k, in Rashba's pattern. Their component along any one axis makes up at most 82% of their squared length, with each direction of k weighted by its splitting squared. Rashba's pattern makes up 88% of the spins' squared length, with the same weights.", "Spins at the conduction edge: the band's two branches lie within 1 meV of each other. Near Γ they have no splitting that is linear in k, or one with a coefficient under 0.05 eV Å. The fit gives about 0.039, which is too small to be resolved here."]}, "run_times": {"this_property": ["r²SCAN+SOC single point with band energies (36 atoms, 24 k-points, with a search for the band edges over many further k-points): 8.1 min on 16 vCPUs (AMD EPYC)."]}}